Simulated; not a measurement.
{"formula": "Mg3CdTe4", "space_group": "P-43m", "property": "self-trapping of a carrier as a small polaron", "of": {"carrier": "electron"}, "method": {"name": "r²SCAN+rVV10 supercell at one k-point, searched from several distortions in PBEsol, with the carrier's self-interaction avoided by taking its energy from an orbital of the distorted, neutral cell and its forces from a run with a twentieth of it, and corrected for the cell's size", "program": "VASP 6.6.1, with our DFT code for the permittivities, and pydefect 0.10.1 for the correction", "known_error": "In 34 cases in oxides and halides, of which only three were free holes, it agreed with measurement on whether a carrier traps itself."}, "notes": ["A starting distortion around a single atom was calculated for Cd, and for no other element.", "The values leave out spin–orbit coupling.", "The remaining notes are on the crystal's structure and ground state.", "The gap in r²SCAN+rVV10 is typically 20 to 30% too narrow, by our tests.", "With spin–orbit coupling a gap in r²SCAN+rVV10 is usually too narrow, so it needn't be nearer the real one than the gap without."], "values": {"trapping_energy_eV": 0.0}, "structure": {"cell": {"a": 6.458}, "sites": [["Mg", "3c", 0, 0.5, 0.5], ["Cd", "1a", 0, 0, 0], ["Te", "4e", 0.253, 0.253, 0.253]], "relaxed_in": "r²SCAN+rVV10", "starting_structure": "an ordered model of a disordered alloy, made by putting other elements into a structure from the Materials Project or the Crystallography Open Database and relaxing it with the learned potential PET-OMat"}, "ground_state": {"method": "r²SCAN+rVV10", "program": "our DFT code", "energy_above_hull_meV_per_atom": 2, "magnetic_order": "none"}, "notes_on_the_results": {"notes": ["The supercell has 48 atoms, and its images lie 11.2 Å apart. In that cell, at one mean-value k-point, away from Γ, VASP relaxed one starting distortion with PBEsol, and then with r²SCAN+rVV10 the lowest that stayed localised. In r²SCAN+rVV10, at that k-point, the undistorted cell's lowest empty orbital is 51% on Cd and 46% on Te, counting only what lies within spheres about the atoms, which would miss much of it if it is s-like.", "No self-trapped electron was found. Held on a single Cd (one with 4 Te neighbours), it costs 0.72 eV more than a free electron at the conduction-band bottom, and is on the verge of spreading out. So the trapping energy is given as 0. A large polaron, wider than the cell, isn't ruled out."]}, "run_times": {"this_property": ["Our DFT code, r²SCAN single point, 2 runs (8 atoms): 12 s (32 k-points) and 12 s (128 k-points) on 4 vCPUs (Intel Xeon).", "Our DFT code, r²SCAN single point with band energies, 2 runs (8 atoms, 32 k-points): 8 s (bands at 2 k-points) and 13 s (bands at 19 k-points) on 4 vCPUs (Intel Xeon).", "Our DFT code, r²SCAN DFPT Γ-point phonons, permittivity and Born charges with their ground state (8 atoms, 54 k-points, further k-points of its own for the field's response): 99 s on 4 vCPUs (Intel Xeon 6975P-C).", "pydefect, finite-size charge corrections, 2 runs: 2 s each on 4 vCPUs (AMD EPYC)."]}}